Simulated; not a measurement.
{"formula": "Mg2CdSeS2", "space_group": "Cmc2_1", "property": "point defect", "of": {"defect": "S vacancy"}, "method": {"name": "r²SCAN+rVV10 supercell at one k-point, searched from several starting structures in PBEsol, corrected for its size, and set against HSE06's band edges", "program": "VASP 6.6.1, with our DFT code for the band edges and the permittivity, and pydefect 0.10.1 for the correction", "known_error": "Seven anion vacancies' levels were 0.6 eV from measured ones on average; formation energies were 0.5 eV off for Schottky and Frenkel pairs, nearly all in halides, and a like calculation of neutral oxygen vacancies was 0.8 eV off."}, "notes": ["Charges from +2 to 0 were calculated, in a supercell of 48 atoms whose images lie 9.7 Å apart. There, at one mean-value k-point, away from Γ, VASP relaxed seven defect structures with PBEsol, and then, with r²SCAN+rVV10, the best at each charge that the defect held. A relaxation stops, often at its first step in the second functional, once it is predicted to gain under 4 meV more in the first or 8 meV in the second, and that gain is counted. One that runs out of steps may have up to 50 meV left. The size correction (after Kumagai and Oba) uses a static permittivity of 7.0 to 7.7 by axis.", "The remaining notes are on the crystal's structure and ground state.", "The gap in r²SCAN+rVV10 is typically 20 to 30% too narrow, by our tests."], "caution": "Some of these results are doubtful; see the notes after them.", "values": {"host_band_gap_eV": 3.44, "stable_charges": [2, 0], "further_charges_may_be_stable": true, "transition_levels": [{"charges": "+2/0", "above_valence_band_eV": 1.66, "below_conduction_band_eV": 1.78}], "formation_energy_with_fermi_level_at_valence_band_top_eV": {"+2": -1.26, "+1": 0.6, "0": 2.06}, "formation_energy_with_fermi_level_in_mid_gap_eV": 2.06, "growth_for_these_energies": {"favours_the_defect": "most", "chemical_potentials_from_elements_at_0_K_eV": {"S": -1.91}, "in_equilibrium_with": ["the phases into which the crystal would decompose, in its place", "elemental Cd", "solid CdSe from the Materials Project", "solid MgS from the Materials Project", "solid MgSe from the Materials Project"]}, "opposite_growth": {"chemical_potentials_from_elements_at_0_K_eV": {"S": -0.12}, "in_equilibrium_with": ["the phases into which the crystal would decompose, in its place", "elemental Se", "solid CdSe from the Materials Project", "solid CdS from the Materials Project"], "adds_to_formation_energy_eV": 1.79}, "capture_of_a_carrier": {"charge_before": 1, "captures": "hole", "zero_phonon_line_eV": 1.86, "relaxation_energy_eV": 1.18, "mean_phonon_energy_meV": 18, "huang_rhys_factor": 64.3, "classical_barrier_to_nonradiative_capture_eV": 0.1, "emission_peak_if_radiative_eV": 0.69, "emission_width_at_300_K_eV": 0.59}}, "structure": {"cell": {"a": 12.379, "b": 7.112, "c": 6.644}, "sites": [["Mg", "8b", 0.1739, 0.1601, 0], ["Cd", "4a", 0, 0.3201, 0.4829], ["Se", "4a", 0, 0.3205, 0.8823], ["S", "8b", 0.1735, 0.1604, 0.3684]], "relaxed_in": "r²SCAN+rVV10", "starting_structure": "a calculated one from the Alexandria database"}, "ground_state": {"method": "r²SCAN+rVV10", "program": "our DFT code", "energy_above_hull_meV_per_atom": 59, "magnetic_order": "none"}, "notes_on_the_results": {"notes": ["Aligned by the mean electrostatic potential, HSE06's valence-band top lies 0.37 eV below r²SCAN+rVV10's, and its conduction-band bottom 0.14 eV above r²SCAN+rVV10's, whose gap is 2.92 eV with the supercell's settings. Unless it is said below, a deep level stays put while those edges move, so its depth changes by that edge's shift.", "The level (+2/0) takes more than one electron at once (negative U), and there the charge +1 lies 0.20 eV higher.", "At a charge of +2, one Mg atom nearby moves 1.2 Å away from the site, and then has 3 S at 2.37 to 2.79 Å and 1 Se at 2.48 Å, while one other Mg atom moves 0.6 Å away from the site. At a charge of 0, its 3 nearest Mg (at first 2.44 Å away) move about 0.1 Å inwards, and its nearest Cd (at first 2.55 Å away) moves about 0.8 Å inwards.", "These energies put the crystal 59 meV per atom above its competing phases of other formulas, so it is taken as level with them, which narrows the chemical potentials' range or fixes them.", "At a charge of +1 the defect can capture a hole from the valence-band top, which frees 1.86 eV. The atoms then move, by 9.5 amu^½ Å in mass-weighted distance, and give 1.18 eV to phonons, so the emission peaks at 0.69 eV. Of that relaxation, 0.18 eV is the correction for the cell's size, mostly for the ions' polarisation beyond it. The motion and its forces are only those within the cell. By the forces that set off that motion, the phonons' mean energy is 18 meV, and so the Huang–Rhys factor is 64. That makes the band 0.35 eV wide at half its height in the cold, and 0.59 eV at 300 K. The two states' parabolas cross 0.10 eV up, which is the classical barrier to capture without light. Any error in HSE06's gap passes into these energies. This capture is at the level (+2/+1), 1.86 eV above the valence-band top and 1.58 eV below the conduction-band bottom. That isn't among the levels above, since the state at a charge of +1 misses being stable by 0.20 eV where it comes nearest. In that state, with one unpaired electron and 47% of the atoms' spin on one Cd and one Se, one Mg atom nearby moves 1.1 Å away from the site, and then has 3 S at 2.38 to 2.79 Å and 1 Se at 2.49 Å. Stiff modes rule the phonons' mean energy, so the Huang–Rhys factor is a lower bound. The hole is taken from its band's edge, though by this method it first traps itself in this crystal, by 0.27 eV, which would lower the zero-phonon line by as much. In our tests in GaN, this method's emission peaks were 0.15 to 0.9 eV too low.", "No run was made at a negative charge, since the search stops where PBEsol shows no level of the defect's own for more electrons, so such a state isn't ruled out.", "With the Fermi level at the valence-band top, Se on S's site and a distant vacancy of Se together cost 0.5 eV less, so there this vacancy may turn into such a pair.", "With the Fermi level less than 0.63 eV above the valence-band top its energy is below zero, so it would form until it had pushed the Fermi level back. No growth is in equilibrium with so unstable a crystal. Its own atoms' chemical potentials are on average 0.06 eV higher than those that are used, and one element's may be many times that, which would shift the formation energies, but not the levels.", "Only the nearest neighbours are listed, so longer bonds may be left out. HSE06 often makes so wide a gap too narrow, by a few tenths of an eV or, in the widest, by over 2 eV, so levels may lie further from one edge or both than is given, and one just inside the true gap may be missed. The edges' error also passes into the formation energies of charged states, and of those with a shallow or localised carrier."]}, "run_times": {"this_property": ["Our DFT code, r²SCAN single point, 2 runs (12 atoms): 8 s (36 k-points) and 43 s (128 k-points) on 4 vCPUs.", "Our DFT code, r²SCAN single point with band energies, 3 runs (12 atoms): from 18 s (36 k-points, bands at 4 k-points) to 36 s (36 k-points, bands at 63 k-points) on 4 vCPUs (Intel Xeon), summing to 77 s.", "Our DFT code, HSE06 single point with band energies (12 atoms, 36 k-points, bands at 1 k-point): 70 s on 16 vCPUs (Intel Xeon).", "Our DFT code, r²SCAN DFPT Γ-point phonons, permittivity and Born charges with their ground state (12 atoms, 72 k-points, further k-points of its own for the field's response): 35 s on 16 vCPUs (AMD EPYC).", "pydefect, finite-size charge corrections, 8 runs: 2 to 3 s each on 4 vCPUs, summing to 20 s.", "Its runs, timed or not, include those on the perfect crystal, and any on an element, but not those behind its hull of competing phases."]}}